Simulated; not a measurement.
{"series": "abstraction by a radical, as the reaction changes (crystal: 4H-SiC; face: (000-1); cover of the other sites: H; other atom's group: H; at a surface C atom)", "what_changes": "the reaction", "about": "These values are gathered from the members' own records, and the series may have further members that aren't given here. A pair of members is compared in the methods that have both. The methods disagree on it if two put it in opposite orders, each by more than any stated margin, and it's otherwise too close to tell if one is within that margin. Signs are counted likewise. A percentage is null where the mean size is within the margin. Agreement between methods doesn't show that they're right.", "quantities": [{"quantity": "the barrier from the lowest earlier minimum on the surface to the saddle, in eV", "methods_and_checks": ["Plane-wave PAW DFT on slabs in VASP 6.6.1, with no zero-point terms. A learned potential proposed the structures, r²SCAN+rVV10 converged them, and any other method is a single point on those. This sort of step missed our check against measurements. Against 3 measured activation energies for an H atom to take hydrogen from silicon or diamond, with zero-point terms added and the lowest of our mechanisms for each, r²SCAN+rVV10 was off by 0.15 eV on average (131% of their mean size), and too low in each. Most of that error is diamond's, as silicon has almost no barrier. These checks, and any counts of repeated searches, are from calculations in our DFT code, another code. On our DFT code's structures for 81 cases, VASP's barriers and energies differed from that code's by a mean 0.016 eV in r²SCAN+rVV10 (1.4% of their mean size), by 0.009 eV or less in HSE06-D3(BJ) and RPBE (under 1%), and by 0.031 eV in rev-vdW-DF2 (3%). In the 38 quickest of 64 cases that were repeated whole, r²SCAN+rVV10's values differed by a median 0.013 eV (1%). But three of those searches ended with another path or site, and had values up to fourfold, or 1.5 eV, apart. RPBE has no dispersion term, so can put a state that dispersion binds, as it does a large adsorbed molecule, far too high. The methods' agreement is therefore also counted without it. A value “on a cluster” is a hybrid's on the slab, corrected to the named method on a cluster that is cut from it, and so isn't independent of that hybrid's."], "members": [{"member": "H(g) + CH₃* → CH₄(g)", "r²SCAN+rVV10": 0.95, "CCSD(T) on a cluster": 1.24, "HSE06-D3(BJ)": 1.14, "rev-vdW-DF2": 0.88, "RPBE": 0.96, "ωB97M-V on a cluster": 1.28}, {"member": "H(g) + F* → HF(g)", "r²SCAN+rVV10": 0.45, "CCSD(T) on a cluster": 0.8, "HSE06-D3(BJ)": 0.64, "rev-vdW-DF2": 0.36, "RPBE": 0.4, "ωB97M-V on a cluster": 0.77}, {"member": "H(g) + NH₂* → NH* + H₂(g)", "note": "A path with no barrier was found."}, {"member": "H(g) + SiH₂Cl* → SiH₂* + HCl(g)", "r²SCAN+rVV10": 0.52, "CCSD(T) on a cluster": 0.84, "HSE06-D3(BJ)": 0.62, "rev-vdW-DF2": 0.37, "RPBE": 0.33, "ωB97M-V on a cluster": 0.83}, {"member": "H(g) + SiH₃* → SiH₂* + H₂(g)", "note": "Its own record lists a doubt. Its saddle is very loose, or another motion's.", "r²SCAN+rVV10": 0.02, "CCSD(T) on a cluster": 0.03, "HSE06-D3(BJ)": 0.02, "rev-vdW-DF2": 0.01, "RPBE": 0.02, "ωB97M-V on a cluster": 0.03}], "agreement": {"margin": 0.03, "all methods but CCSD(T) on a cluster and RPBE and ωB97M-V on a cluster": {"on_each_member's_sign": {"agree": 3, "disagree": 0, "too_close_to_tell": 1}, "on_each_pair's_order": {"agree": 5, "disagree": 0, "too_close_to_tell": 1}}, "all methods": {"on_each_member's_sign": {"agree": 3, "disagree": 0, "too_close_to_tell": 1}, "on_each_pair's_order": {"agree": 5, "disagree": 1}}, "HSE06-D3(BJ) against r²SCAN+rVV10": {"on_each_member's_sign": {"agree": 3, "disagree": 0, "too_close_to_tell": 1}, "on_each_pair's_order": {"agree": 5, "disagree": 0, "too_close_to_tell": 1}, "mean_difference": 0.12, "mean_absolute_difference_as_percent_of_the_mean_size": 24.7, "mean_absolute_difference_in_changes_between_members_as_percent_of_their_mean_size": 23.1}, "rev-vdW-DF2 against r²SCAN+rVV10": {"on_each_member's_sign": {"agree": 3, "disagree": 0, "too_close_to_tell": 1}, "on_each_pair's_order": {"agree": 5, "disagree": 0, "too_close_to_tell": 1}, "mean_difference": -0.08, "mean_absolute_difference_as_percent_of_the_mean_size": 16.5, "mean_absolute_difference_in_changes_between_members_as_percent_of_their_mean_size": 15.4}, "CCSD(T) on a cluster against r²SCAN+rVV10": {"on_each_member's_sign": {"agree": 3, "disagree": 0, "too_close_to_tell": 1}, "on_each_pair's_order": {"agree": 6, "disagree": 0}, "mean_difference": 0.242, "mean_absolute_difference_as_percent_of_the_mean_size": 50.0, "mean_absolute_difference_in_changes_between_members_as_percent_of_their_mean_size": 36.7}, "RPBE against r²SCAN+rVV10": {"on_each_member's_sign": {"agree": 3, "disagree": 0, "too_close_to_tell": 1}, "on_each_pair's_order": {"agree": 5, "disagree": 1}, "mean_difference": -0.0575, "mean_absolute_difference_as_percent_of_the_mean_size": 12.9, "mean_absolute_difference_in_changes_between_members_as_percent_of_their_mean_size": 22.7}, "ωB97M-V on a cluster against r²SCAN+rVV10": {"on_each_member's_sign": {"agree": 3, "disagree": 0, "too_close_to_tell": 1}, "on_each_pair's_order": {"agree": 6, "disagree": 0}, "mean_difference": 0.242, "mean_absolute_difference_as_percent_of_the_mean_size": 50.0, "mean_absolute_difference_in_changes_between_members_as_percent_of_their_mean_size": 33.9}}}, {"quantity": "the largest rise on the whole way from the reactants to the products, any desorption included, in eV", "methods_and_checks": ["Plane-wave PAW DFT on slabs in VASP 6.6.1, with no zero-point terms. A learned potential proposed the structures, r²SCAN+rVV10 converged them, and any other method is a single point on those. This sort of step missed our check against measurements. Against 3 measured activation energies for an H atom to take hydrogen from silicon or diamond, with zero-point terms added and the lowest of our mechanisms for each, r²SCAN+rVV10 was off by 0.15 eV on average (131% of their mean size), and too low in each. Most of that error is diamond's, as silicon has almost no barrier. These checks, and any counts of repeated searches, are from calculations in our DFT code, another code. On our DFT code's structures for 81 cases, VASP's barriers and energies differed from that code's by a mean 0.016 eV in r²SCAN+rVV10 (1.4% of their mean size), by 0.009 eV or less in HSE06-D3(BJ) and RPBE (under 1%), and by 0.031 eV in rev-vdW-DF2 (3%). In the 38 quickest of 64 cases that were repeated whole, r²SCAN+rVV10's values differed by a median 0.013 eV (1%). But three of those searches ended with another path or site, and had values up to fourfold, or 1.5 eV, apart. RPBE has no dispersion term, so can put a state that dispersion binds, as it does a large adsorbed molecule, far too high. The methods' agreement is therefore also counted without it. A value “on a cluster” is a hybrid's on the slab, corrected to the named method on a cluster that is cut from it, and so isn't independent of that hybrid's."], "members": [{"member": "H(g) + CH₃* → CH₄(g)", "r²SCAN+rVV10": 0.95, "CCSD(T) on a cluster": 1.24, "HSE06-D3(BJ)": 1.14, "rev-vdW-DF2": 0.88, "RPBE": 0.99, "ωB97M-V on a cluster": 1.31}, {"member": "H(g) + F* → HF(g)", "r²SCAN+rVV10": 0.46, "CCSD(T) on a cluster": 0.8, "HSE06-D3(BJ)": 0.64, "rev-vdW-DF2": 0.48, "RPBE": 0.46, "ωB97M-V on a cluster": 0.77}, {"member": "H(g) + NH₂* → NH* + H₂(g)", "note": "No saddle was found.", "r²SCAN+rVV10": 0.07, "CCSD(T) on a cluster": 0.09, "HSE06-D3(BJ)": 0.09, "rev-vdW-DF2": 0.08, "RPBE": 0.01, "ωB97M-V on a cluster": 0.11}, {"member": "H(g) + SiH₂Cl* → SiH₂* + HCl(g)", "r²SCAN+rVV10": 0.52, "CCSD(T) on a cluster": 0.84, "HSE06-D3(BJ)": 0.62, "rev-vdW-DF2": 0.37, "RPBE": 0.4, "ωB97M-V on a cluster": 0.83}, {"member": "H(g) + SiH₃* → SiH₂* + H₂(g)", "note": "Its own record lists a doubt.", "r²SCAN+rVV10": 0.05, "CCSD(T) on a cluster": 0.06, "HSE06-D3(BJ)": 0.08, "rev-vdW-DF2": 0.06, "RPBE": 0.08, "ωB97M-V on a cluster": 0.05}], "agreement": {"margin": 0.03, "all methods but CCSD(T) on a cluster and RPBE and ωB97M-V on a cluster": {"on_each_member's_sign": {"agree": 5, "disagree": 0}, "on_each_pair's_order": {"agree": 8, "disagree": 1, "too_close_to_tell": 1}}, "all methods": {"on_each_member's_sign": {"agree": 4, "disagree": 0, "too_close_to_tell": 1}, "on_each_pair's_order": {"agree": 8, "disagree": 2}}, "HSE06-D3(BJ) against r²SCAN+rVV10": {"on_each_member's_sign": {"agree": 5, "disagree": 0}, "on_each_pair's_order": {"agree": 8, "disagree": 0, "too_close_to_tell": 2}, "mean_difference": 0.104, "mean_absolute_difference_as_percent_of_the_mean_size": 25.4, "mean_absolute_difference_in_changes_between_members_as_percent_of_their_mean_size": 21.8}, "rev-vdW-DF2 against r²SCAN+rVV10": {"on_each_member's_sign": {"agree": 5, "disagree": 0}, "on_each_pair's_order": {"agree": 8, "disagree": 1, "too_close_to_tell": 1}, "mean_difference": -0.036, "mean_absolute_difference_as_percent_of_the_mean_size": 12.7, "mean_absolute_difference_in_changes_between_members_as_percent_of_their_mean_size": 18.7}, "CCSD(T) on a cluster against r²SCAN+rVV10": {"on_each_member's_sign": {"agree": 5, "disagree": 0}, "on_each_pair's_order": {"agree": 9, "disagree": 0, "too_close_to_tell": 1}, "mean_difference": 0.196, "mean_absolute_difference_as_percent_of_the_mean_size": 47.8, "mean_absolute_difference_in_changes_between_members_as_percent_of_their_mean_size": 42.7}, "RPBE against r²SCAN+rVV10": {"on_each_member's_sign": {"agree": 4, "disagree": 0, "too_close_to_tell": 1}, "on_each_pair's_order": {"agree": 8, "disagree": 1, "too_close_to_tell": 1}, "mean_difference": -0.022, "mean_absolute_difference_as_percent_of_the_mean_size": 12.2, "mean_absolute_difference_in_changes_between_members_as_percent_of_their_mean_size": 18.2}, "ωB97M-V on a cluster against r²SCAN+rVV10": {"on_each_member's_sign": {"agree": 5, "disagree": 0}, "on_each_pair's_order": {"agree": 9, "disagree": 0, "too_close_to_tell": 1}, "mean_difference": 0.204, "mean_absolute_difference_as_percent_of_the_mean_size": 49.8, "mean_absolute_difference_in_changes_between_members_as_percent_of_their_mean_size": 44.0}}}, {"quantity": "the saddle's energy from the gas, in eV", "methods_and_checks": ["Plane-wave PAW DFT on slabs in VASP 6.6.1, with no zero-point terms. A learned potential proposed the structures, r²SCAN+rVV10 converged them, and any other method is a single point on those. This sort of step missed our check against measurements. Against 3 measured activation energies for an H atom to take hydrogen from silicon or diamond, with zero-point terms added and the lowest of our mechanisms for each, r²SCAN+rVV10 was off by 0.15 eV on average (131% of their mean size), and too low in each. Most of that error is diamond's, as silicon has almost no barrier. These checks, and any counts of repeated searches, are from calculations in our DFT code, another code. On our DFT code's structures for 81 cases, VASP's barriers and energies differed from that code's by a mean 0.016 eV in r²SCAN+rVV10 (1.4% of their mean size), by 0.009 eV or less in HSE06-D3(BJ) and RPBE (under 1%), and by 0.031 eV in rev-vdW-DF2 (3%). In the 38 quickest of 64 cases that were repeated whole, r²SCAN+rVV10's values differed by a median 0.013 eV (1%). But three of those searches ended with another path or site, and had values up to fourfold, or 1.5 eV, apart. RPBE has no dispersion term, so can put a state that dispersion binds, as it does a large adsorbed molecule, far too high. The methods' agreement is therefore also counted without it. A value “on a cluster” is a hybrid's on the slab, corrected to the named method on a cluster that is cut from it, and so isn't independent of that hybrid's."], "members": [{"member": "H(g) + CH₃* → CH₄(g)", "r²SCAN+rVV10": 0.92, "CCSD(T) on a cluster": 1.24, "HSE06-D3(BJ)": 1.14, "rev-vdW-DF2": 0.86, "RPBE": 0.99, "ωB97M-V on a cluster": 1.31}, {"member": "H(g) + F* → HF(g)", "r²SCAN+rVV10": 0.38, "CCSD(T) on a cluster": 0.78, "HSE06-D3(BJ)": 0.61, "rev-vdW-DF2": 0.27, "RPBE": 0.46, "ωB97M-V on a cluster": 0.76}, {"member": "H(g) + NH₂* → NH* + H₂(g)", "note": "A path with no barrier was found."}, {"member": "H(g) + SiH₂Cl* → SiH₂* + HCl(g)", "r²SCAN+rVV10": 0.43, "CCSD(T) on a cluster": 0.81, "HSE06-D3(BJ)": 0.58, "rev-vdW-DF2": 0.27, "RPBE": 0.4, "ωB97M-V on a cluster": 0.82}, {"member": "H(g) + SiH₃* → SiH₂* + H₂(g)", "note": "Its own record lists a doubt. Its saddle is very loose, or another motion's.", "r²SCAN+rVV10": -0.08, "CCSD(T) on a cluster": -0.01, "HSE06-D3(BJ)": -0.03, "rev-vdW-DF2": -0.08, "RPBE": 0.08, "ωB97M-V on a cluster": 0.01}], "agreement": {"margin": 0.03, "all methods but CCSD(T) on a cluster and RPBE and ωB97M-V on a cluster": {"on_each_member's_sign": {"agree": 3, "disagree": 0, "too_close_to_tell": 1}, "on_each_pair's_order": {"agree": 5, "disagree": 0, "too_close_to_tell": 1}}, "all methods": {"on_each_member's_sign": {"agree": 3, "disagree": 1}, "on_each_pair's_order": {"agree": 5, "disagree": 1}}, "HSE06-D3(BJ) against r²SCAN+rVV10": {"on_each_member's_sign": {"agree": 3, "disagree": 0, "too_close_to_tell": 1}, "on_each_pair's_order": {"agree": 5, "disagree": 0, "too_close_to_tell": 1}, "mean_difference": 0.162, "mean_absolute_difference_as_percent_of_the_mean_size": 35.9, "mean_absolute_difference_in_changes_between_members_as_percent_of_their_mean_size": 20.0}, "rev-vdW-DF2 against r²SCAN+rVV10": {"on_each_member's_sign": {"agree": 4, "disagree": 0}, "on_each_pair's_order": {"agree": 5, "disagree": 0, "too_close_to_tell": 1}, "mean_difference": -0.0825, "mean_absolute_difference_as_percent_of_the_mean_size": 18.2, "mean_absolute_difference_in_changes_between_members_as_percent_of_their_mean_size": 17.4}, "CCSD(T) on a cluster against r²SCAN+rVV10": {"on_each_member's_sign": {"agree": 3, "disagree": 0, "too_close_to_tell": 1}, "on_each_pair's_order": {"agree": 5, "disagree": 0, "too_close_to_tell": 1}, "mean_difference": 0.292, "mean_absolute_difference_as_percent_of_the_mean_size": 64.6, "mean_absolute_difference_in_changes_between_members_as_percent_of_their_mean_size": 34.4}, "RPBE against r²SCAN+rVV10": {"on_each_member's_sign": {"agree": 3, "disagree": 1}, "on_each_pair's_order": {"agree": 5, "disagree": 1}, "mean_difference": 0.07, "mean_absolute_difference_as_percent_of_the_mean_size": 18.8, "mean_absolute_difference_in_changes_between_members_as_percent_of_their_mean_size": 19.0}, "ωB97M-V on a cluster against r²SCAN+rVV10": {"on_each_member's_sign": {"agree": 3, "disagree": 0, "too_close_to_tell": 1}, "on_each_pair's_order": {"agree": 6, "disagree": 0}, "mean_difference": 0.312, "mean_absolute_difference_as_percent_of_the_mean_size": 69.1, "mean_absolute_difference_in_changes_between_members_as_percent_of_their_mean_size": 29.8}}}, {"quantity": "the adsorption energy, in eV", "methods_and_checks": ["Plane-wave PAW DFT on slabs in VASP 6.6.1, with no zero-point terms. A learned potential proposed the structures, r²SCAN+rVV10 converged them, and any other method is a single point on those. This sort of step missed our check against measurements. Against 3 measured activation energies for an H atom to take hydrogen from silicon or diamond, with zero-point terms added and the lowest of our mechanisms for each, r²SCAN+rVV10 was off by 0.15 eV on average (131% of their mean size), and too low in each. Most of that error is diamond's, as silicon has almost no barrier. These checks, and any counts of repeated searches, are from calculations in our DFT code, another code. On our DFT code's structures for 81 cases, VASP's barriers and energies differed from that code's by a mean 0.016 eV in r²SCAN+rVV10 (1.4% of their mean size), by 0.009 eV or less in HSE06-D3(BJ) and RPBE (under 1%), and by 0.031 eV in rev-vdW-DF2 (3%). In the 38 quickest of 64 cases that were repeated whole, r²SCAN+rVV10's values differed by a median 0.013 eV (1%). But three of those searches ended with another path or site, and had values up to fourfold, or 1.5 eV, apart. RPBE has no dispersion term, so can put a state that dispersion binds, as it does a large adsorbed molecule, far too high. The methods' agreement is therefore also counted without it. A value “on a cluster” is a hybrid's on the slab, corrected to the named method on a cluster that is cut from it, and so isn't independent of that hybrid's."], "members": [{"member": "H(g) + CH₃* → CH₄(g)", "r²SCAN+rVV10": -0.03, "CCSD(T) on a cluster": 0.0, "HSE06-D3(BJ)": -0.01, "rev-vdW-DF2": -0.02, "RPBE": 0.03, "ωB97M-V on a cluster": 0.03}, {"member": "H(g) + F* → HF(g)", "r²SCAN+rVV10": -0.08, "CCSD(T) on a cluster": -0.02, "HSE06-D3(BJ)": -0.03, "rev-vdW-DF2": -0.09, "RPBE": 0.06, "ωB97M-V on a cluster": -0.01}, {"member": "H(g) + NH₂* → NH* + H₂(g)", "r²SCAN+rVV10": -0.15, "CCSD(T) on a cluster": 0.09, "HSE06-D3(BJ)": 0.01, "rev-vdW-DF2": -0.25, "RPBE": 0.01, "ωB97M-V on a cluster": 0.11}, {"member": "H(g) + SiH₂Cl* → SiH₂* + HCl(g)", "r²SCAN+rVV10": -0.09, "CCSD(T) on a cluster": -0.03, "HSE06-D3(BJ)": -0.04, "rev-vdW-DF2": -0.1, "RPBE": 0.07, "ωB97M-V on a cluster": -0.01}, {"member": "H(g) + SiH₃* → SiH₂* + H₂(g)", "note": "Its own record lists a doubt.", "r²SCAN+rVV10": -0.1, "CCSD(T) on a cluster": -0.03, "HSE06-D3(BJ)": -0.05, "rev-vdW-DF2": -0.09, "RPBE": 0.07, "ωB97M-V on a cluster": -0.02}], "agreement": {"margin": 0.03, "all methods but CCSD(T) on a cluster and RPBE and ωB97M-V on a cluster": {"on_each_member's_sign": {"agree": 2, "disagree": 0, "too_close_to_tell": 3}, "on_each_pair's_order": {"agree": 1, "disagree": 3, "too_close_to_tell": 6}}, "all methods": {"on_each_member's_sign": {"agree": 0, "disagree": 4, "too_close_to_tell": 1}, "on_each_pair's_order": {"agree": 0, "disagree": 6, "too_close_to_tell": 4}}, "HSE06-D3(BJ) against r²SCAN+rVV10": {"on_each_member's_sign": {"agree": 2, "disagree": 0, "too_close_to_tell": 3}, "on_each_pair's_order": {"agree": 1, "disagree": 3, "too_close_to_tell": 6}, "mean_difference": 0.066, "mean_absolute_difference_as_percent_of_the_mean_size": 73.3, "mean_absolute_difference_in_changes_between_members_as_percent_of_their_mean_size": 107.7}, "rev-vdW-DF2 against r²SCAN+rVV10": {"on_each_member's_sign": {"agree": 4, "disagree": 0, "too_close_to_tell": 1}, "on_each_pair's_order": {"agree": 7, "disagree": 0, "too_close_to_tell": 3}, "mean_difference": -0.02, "mean_absolute_difference_as_percent_of_the_mean_size": 31.1, "mean_absolute_difference_in_changes_between_members_as_percent_of_their_mean_size": 92.3}, "CCSD(T) on a cluster against r²SCAN+rVV10": {"on_each_member's_sign": {"agree": 0, "disagree": 1, "too_close_to_tell": 4}, "on_each_pair's_order": {"agree": 0, "disagree": 4, "too_close_to_tell": 6}, "mean_difference": 0.092, "mean_absolute_difference_as_percent_of_the_mean_size": 102.2, "mean_absolute_difference_in_changes_between_members_as_percent_of_their_mean_size": 165.4}, "RPBE against r²SCAN+rVV10": {"on_each_member's_sign": {"agree": 0, "disagree": 3, "too_close_to_tell": 2}, "on_each_pair's_order": {"agree": 3, "disagree": 2, "too_close_to_tell": 5}, "mean_difference": 0.138, "mean_absolute_difference_as_percent_of_the_mean_size": 153.3, "mean_absolute_difference_in_changes_between_members_as_percent_of_their_mean_size": 92.3}, "ωB97M-V on a cluster against r²SCAN+rVV10": {"on_each_member's_sign": {"agree": 0, "disagree": 1, "too_close_to_tell": 4}, "on_each_pair's_order": {"agree": 3, "disagree": 4, "too_close_to_tell": 3}, "mean_difference": 0.11, "mean_absolute_difference_as_percent_of_the_mean_size": 122.2, "mean_absolute_difference_in_changes_between_members_as_percent_of_their_mean_size": 157.7}}}, {"quantity": "the reaction energy, in eV", "methods_and_checks": ["Plane-wave PAW DFT on slabs in VASP 6.6.1, with no zero-point terms. A learned potential proposed the structures, r²SCAN+rVV10 converged them, and any other method is a single point on those. This sort of step missed our check against measurements. Against 3 measured activation energies for an H atom to take hydrogen from silicon or diamond, with zero-point terms added and the lowest of our mechanisms for each, r²SCAN+rVV10 was off by 0.15 eV on average (131% of their mean size), and too low in each. Most of that error is diamond's, as silicon has almost no barrier. These checks, and any counts of repeated searches, are from calculations in our DFT code, another code. On our DFT code's structures for 81 cases, VASP's barriers and energies differed from that code's by a mean 0.016 eV in r²SCAN+rVV10 (1.4% of their mean size), by 0.009 eV or less in HSE06-D3(BJ) and RPBE (under 1%), and by 0.031 eV in rev-vdW-DF2 (3%). In the 38 quickest of 64 cases that were repeated whole, r²SCAN+rVV10's values differed by a median 0.013 eV (1%). But three of those searches ended with another path or site, and had values up to fourfold, or 1.5 eV, apart. RPBE has no dispersion term, so can put a state that dispersion binds, as it does a large adsorbed molecule, far too high. The methods' agreement is therefore also counted without it. A value “on a cluster” is a hybrid's on the slab, corrected to the named method on a cluster that is cut from it, and so isn't independent of that hybrid's."], "members": [{"member": "H(g) + CH₃* → CH₄(g)", "r²SCAN+rVV10": -1.07, "CCSD(T) on a cluster": -0.89, "HSE06-D3(BJ)": -0.86, "rev-vdW-DF2": -1.01, "RPBE": -1.45, "ωB97M-V on a cluster": -0.87}, {"member": "H(g) + F* → HF(g)", "r²SCAN+rVV10": -1.64, "CCSD(T) on a cluster": -1.69, "HSE06-D3(BJ)": -1.62, "rev-vdW-DF2": -1.58, "RPBE": -1.76, "ωB97M-V on a cluster": -1.57}, {"member": "H(g) + NH₂* → NH* + H₂(g)", "r²SCAN+rVV10": -0.63, "CCSD(T) on a cluster": -0.47, "HSE06-D3(BJ)": -0.42, "rev-vdW-DF2": -0.7, "RPBE": -0.71, "ωB97M-V on a cluster": -0.44}, {"member": "H(g) + SiH₂Cl* → SiH₂* + HCl(g)", "r²SCAN+rVV10": 0.18, "CCSD(T) on a cluster": 0.27, "HSE06-D3(BJ)": 0.28, "rev-vdW-DF2": 0.06, "RPBE": -0.16, "ωB97M-V on a cluster": 0.36}, {"member": "H(g) + SiH₃* → SiH₂* + H₂(g)", "note": "Its own record lists a doubt.", "r²SCAN+rVV10": -0.72, "CCSD(T) on a cluster": -0.61, "HSE06-D3(BJ)": -0.6, "rev-vdW-DF2": -0.83, "RPBE": -0.8, "ωB97M-V on a cluster": -0.54}], "agreement": {"margin": 0.03, "all methods but CCSD(T) on a cluster and RPBE and ωB97M-V on a cluster": {"on_each_member's_sign": {"agree": 5, "disagree": 0}, "on_each_pair's_order": {"agree": 10, "disagree": 0}}, "all methods": {"on_each_member's_sign": {"agree": 4, "disagree": 1}, "on_each_pair's_order": {"agree": 10, "disagree": 0}}, "HSE06-D3(BJ) against r²SCAN+rVV10": {"on_each_member's_sign": {"agree": 5, "disagree": 0}, "on_each_pair's_order": {"agree": 10, "disagree": 0}, "mean_difference": 0.132, "mean_absolute_difference_as_percent_of_the_mean_size": 15.6, "mean_absolute_difference_in_changes_between_members_as_percent_of_their_mean_size": 12.0}, "rev-vdW-DF2 against r²SCAN+rVV10": {"on_each_member's_sign": {"agree": 5, "disagree": 0}, "on_each_pair's_order": {"agree": 10, "disagree": 0}, "mean_difference": -0.036, "mean_absolute_difference_as_percent_of_the_mean_size": 9.9, "mean_absolute_difference_in_changes_between_members_as_percent_of_their_mean_size": 13.0}, "CCSD(T) on a cluster against r²SCAN+rVV10": {"on_each_member's_sign": {"agree": 5, "disagree": 0}, "on_each_pair's_order": {"agree": 10, "disagree": 0}, "mean_difference": 0.098, "mean_absolute_difference_as_percent_of_the_mean_size": 13.9, "mean_absolute_difference_in_changes_between_members_as_percent_of_their_mean_size": 13.0}, "RPBE against r²SCAN+rVV10": {"on_each_member's_sign": {"agree": 4, "disagree": 1}, "on_each_pair's_order": {"agree": 10, "disagree": 0}, "mean_difference": -0.2, "mean_absolute_difference_as_percent_of_the_mean_size": 23.6, "mean_absolute_difference_in_changes_between_members_as_percent_of_their_mean_size": 21.1}, "ωB97M-V on a cluster against r²SCAN+rVV10": {"on_each_member's_sign": {"agree": 5, "disagree": 0}, "on_each_pair's_order": {"agree": 10, "disagree": 0}, "mean_difference": 0.164, "mean_absolute_difference_as_percent_of_the_mean_size": 19.3, "mean_absolute_difference_in_changes_between_members_as_percent_of_their_mean_size": 6.6}}}]}